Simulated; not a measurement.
{"formula": "LiAc2IrO6", "space_group": "R-3", "property": "refractive index and optical absorption", "method": {"name": "r²SCAN by independent particles, moved to HSE06's gap, without excitons, local fields, phonons or spin–orbit coupling", "program": "dft", "known_error": "In our test on PbTe, whose gap spin–orbit coupling nearly closes, this method falsely made it a solar cell of 28% efficiency."}, "notes": ["Spin–orbit coupling, which is left out, may change the gap and this spectrum.", "The onsets share the error of HSE06's gap. In our one test on a magnet of a 4d or 5d metal HSE06's gap was about 2 eV wider than the measured one, and in 44 magnetic insulators of 3d metals it missed by 0.7 eV on average.", "Coordinates of k are in the reciprocal axes of the conventional cell.", "The remaining notes are on the crystal's structure and ground state.", "The magnetic orders were compared without spin–orbit coupling, which is strong on Ir, and can change which is lowest.", "r²SCAN can choose the wrong magnetic order, or give one to a crystal that really has none."], "caution": "Some of these results are doubtful; see the notes after them.", "structure": {"cell": {"a": 5.702, "c": 13.526}, "sites": [["Li", "3a", 0, 0, 0], ["Ac", "6c", 0, 0, 0.25], ["Ir", "3b", 0, 0, 0.5], ["O", "18f", 0.0085, 0.4544, 0.2477]], "relaxed_in": "r²SCAN", "starting_structure": "a calculated one from the Alexandria database"}, "values": {"refractive_index_at_long_wavelengths": 3.18, "electronic_permittivity": 10.1, "refractive_index_at_589_nm": 0.11, "refractive_index_at_589_nm_by_polarisation": {"across c": 0.17, "along c": 0.07}, "birefringence_at_long_wavelengths": 0.424, "birefringence_at_589_nm": 0.106, "abbe_number": null, "onset_of_direct_absorption_at_1_per_μm_eV": 1.35, "onset_above_band_gap_eV": 0.07, "onset_of_direct_absorption_at_10_per_μm_eV": 1.36, "direct_absorption_at_589_nm_per_μm": 28, "efficiency_of_an_ideal_solar_cell_0.5_μm_thick_by_direct_absorption_percent": 24.1}, "ground_state": {"method": "r²SCAN", "program": "dft", "energy_above_hull_meV_per_atom": 0, "magnetic_order": "ferromagnetic"}, "notes_on_the_results": {"notes": ["Spin–orbit coupling takes much of r²SCAN's gap, so this spectrum, which lacks it, may be far from the real one.", "Every transition is moved up by 1.19 eV, which makes the least direct gap 1.35 eV, as in HSE06. The band gap in HSE06 is 1.27 eV, and without phonons nothing is absorbed between the two.", "The transition across r²SCAN's least direct gap, at a point near k = (0.53, −0.04, 0.23), is weak: its Kane energy 2|p|²/m is 0.04 eV, as a mean over polarisations (0.03 across c and 0.06 along c). No transition at that point up to 3.0 eV higher has a mean Kane energy of 1 eV. But absorption is strong just above that gap, so the transition across the least direct gap doesn't describe the edge.", "Up to 8 eV, the mean ε₂, smoothed by 0.1 eV, has peaks of 30 at 1.5 eV, 3.6 at 4.4 eV, 0.92 at 5.4 eV and 5.6 at 7.6 eV.", "Light of 589 nm lies above the direct gap, so the index there is the real part of a complex one, which we haven't tested and which can change fast with the wavelength. The mean index rises by 1.1197 from 656 to 486 nm, for an Abbe number of -0.8, which doesn't count, since the crystal absorbs at or near those wavelengths.", "Sunlight (AM1.5G) offers 36.6 mA/cm² above the band gap of 1.27 eV, of which a film 500 nm thick on a mirror, with no reflection at its front, absorbs 27.0 by direct transitions. With only the radiative loss of a perfect absorber with that gap, a film's efficiency would be 24.1%. That is as uncertain as the absorption near the edge.", "The shift exceeds the gap that it corrects, so the strength of the absorption near the edge is uncertain. Where that absorption is strong, the index is uncertain too, even at long wavelengths. In a magnet one shift for all transitions is crude, and those within an ion's own shell, which colour many such crystals, are missing. If p, d or f levels of Ir form a band edge, spin–orbit coupling mixes them, which can brighten a weak or forbidden transition, though not one that parity forbids.", "HSE06 can hold up moments and open a false gap in a compound of a 4d or 5d metal that is really a metal, as many ruthenates and molybdates are.", "The remaining notes are on the crystal's structure and ground state.", "The crystal's relaxation began in space group C2/m with 10 atoms in the primitive cell, and didn't keep that symmetry, though it ended within 0.03 Å of some that it had lacked.", "Without a U, the gap in r²SCAN of a compound with moments on an open d shell can be several times too narrow.", "By the formula's charges, its Ir has four 5d electrons, and in an octahedron spin–orbit coupling usually leaves such an ion with no moment (J = 0). So the real crystal may well have no moments on Ir, and no order of them. In our tests K₂OsBr₆ and Ba₂YIrO₆ kept their moments even with the coupling, though both are really non-magnetic (Warzanowski et al., doi:10.1103/PhysRevB.108.125120, 2023; and Hammerath et al., arXiv:1707.06027, 2017)."]}, "run_times": {"this_property": ["HSE06 single point with band energies (10 atoms, 60 k-points, bands at 13 k-points, spin-polarised): 61 s on 16 vCPUs (Intel Xeon).", "r²SCAN single point with independent-particle optics, 2 runs (10 atoms, 9×9×9 k-mesh, spin-polarised): 3.0 min (1 k-point for the optics, 42 empty bands) and 22 min (58 empty bands, k·p interpolation between the k-points) on 16 vCPUs (Intel Xeon).", "Together these used 6.9 vCPU-hours."]}}